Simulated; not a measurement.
{"formula": "AcGaIO6", "space_group": "P312", "property": "magnetic ground state among collinear orders", "method": {"name": "r²SCAN", "program": "dft", "known_error": "On oxides and halides that come out as metals without a U in our tests, it told rightly whether a magnet has a net moment or is an antiferromagnet in 25 of 44, and gave moments to 32 of 38 that have no magnetic order."}, "notes": ["The moments are spins alone, and a site's is that within a sphere whose radius is about 0.4 of its atom's shortest bond.", "The values with spin–orbit coupling rest on a further run, with no atom moved and the spins started along c. All the others leave it out.", "The polarisation is averaged over about 0.1 eV.", "Without a U, r²SCAN can turn an insulating oxide or halide with moments into a metal.", "r²SCAN can give a metal moments that are too large, or that the real one lacks, and can choose the wrong order."], "caution": "Some of these results are doubtful; see the notes after them.", "structure": {"cell": {"a": 5.265, "c": 5.423}, "sites": [["Ga", "1a", 0, 0, 0], ["Ac", "1d", "1/3", "2/3", 0.5], ["I", "1e", "2/3", "1/3", 0], ["O", "6l", 0.3318, 0.0438, 0.7931]], "relaxed_in": "r²SCAN", "starting_structure": "a calculated one from the Alexandria database"}, "values": {"magnetic_order": "ferromagnetic", "kind_of_order_is_decided_in_this_method": false, "net_moment_μB_per_formula_unit": 0.97, "magnetisation_T": 0.087, "site_moments_μB": {"I": 0.11, "O": 0.12}, "with_spin_orbit": {"net_spin_moment_μB_per_formula_unit": 0.98}, "without_it_on_the_same_k_points": {"net_spin_moment_μB_per_formula_unit": 0.99}, "list_of_orders": [{"order": "parallel spins", "energy_meV_per_magnetic_atom": 0}, {"order": "no moments", "energy_meV_per_magnetic_atom": 13.3}]}, "ground_state": {"method": "r²SCAN", "program": "dft", "energy_above_hull_meV_per_atom": 78}, "notes_on_the_results": {"notes": ["By their coarse meshes of k-points, the list's energies can be several meV off.", "The magnetic order is undecided, since a rougher run with opposed spins, which are slight within the atomic spheres, ended near or below parallel spins and wasn't followed up. The values are for the lowest of the other states.", "No state is clearly lower than this one, of those found from seven collinear starts. The list's distances and energies, per I or O atom, are from rougher runs with fewer k-points, on the structure relaxed from parallel spins. With the two compared states relaxed and with the full k-points, the best other state lies 13.1 meV per I or O atom higher. One rougher run, whose opposed spins are slight within the atomic spheres, ended 1.4 meV per I or O atom below parallel spins, and isn't counted among the other states. So parallel spins may lead by less or not at all.", "The majority spin has a gap of 3.07 eV, with the Fermi level within 0.05 eV of its lower edge.", "Spin–orbit coupling takes the ground state's density of states at the Fermi level from 0.07 to 0.04 per eV per atom."]}}